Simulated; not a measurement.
{"material": "amorphous Ti₆₆La₃₄ oxide", "family": "amorphous high-κ oxides", "design": {"base": "Ti", "second": "La", "second_percent": 34, "third": null, "third_percent": 0, "fourth": null, "fourth_percent": 0, "nitrogen": 0}, "nominal_atomic_percent": {"La": 12.01, "O": 64.66, "Ti": 23.32}, "method": "One cell of this glass, which learned potentials quenched from the melt and DFT then relaxed. One cell's values scatter about the glass's. Springs kept the hot anions from pairing. So fast a quench leaves more disorder than a real glass has, and the composition may really crystallise or unmix. VASP then calculated the cells in r²SCAN+rVV10 at one k-point, without spin. A learned potential proposes how the ions follow a strain or a field, and directions in which it slides are pinned. That can leave one cell's modulus a fifth too high. The moduli are Voigt's averages, an upper bound. Neighbours are counted within 1.32 times the cation's usual distance to its three nearest anions, and their means are over the cations. The mean bond length averages each kind of bond's median. The formation energy is from the elements' crystals and molecules, with no correction. The electrons' responses are plain r²SCAN's. The spectrum is of independent electrons on a finer mesh, with the empty bands raised by HSE06's shift. Tauc's line is fitted where α is 30,000 to 200,000 per cm, and no gap is given where it ends well below the cells' lowest transitions. The index is at 633 nm, from ε∞ in a finite field, with that spectrum's dispersion.", "check_against_measurements": {"summary": "Against measurements on dense films and bulk glasses of oxides and oxynitrides, this method's mean error, and its root-mean-square error in a change, were: density 1% low and 5% (45 cases); Young's modulus 18% low and 21% (29 cases); index 1% high and 3% (34 cases); dielectric constant κ 3% low and 37% (76 cases); Tauc gap 13% low and 23% (31 cases, and 1 with no value). Over amorphous materials of all sorts, they were 1% high and 2% for 50 bond lengths, and 1% high and 13% for 53 coordination numbers. No formation energy or thermal conductivity was compared.", "properties": {"density": {"bar": "met", "least_change_taken_as_resolved": "12%"}, "Young's modulus": {"bar": "missed, with an error in a change of 21% (23% among films), against a bar of 11% and 64% for predicting no change", "least_change_taken_as_resolved": "26%"}, "refractive index": {"bar": "missed, with an error in a change of 4.1% among films, against a bar of 3.5% and 19% for predicting no change", "least_change_taken_as_resolved": "7%"}, "dielectric constant κ": {"bar": "missed, with an error in a change of 37% (45% among films), against a bar of 15% and 90% for predicting no change", "least_change_taken_as_resolved": "57%"}, "Tauc gap": {"bar": "missed, with an error in a change of 23%, against a bar of 9% and 39% for predicting no change", "least_change_taken_as_resolved": "26%"}, "mean bond length": {"bar": "missed, with an error in a change of 2.7% among films, against a bar of 2% and 22% for predicting no change", "least_change_taken_as_resolved": "4%"}, "mean coordination number": {"bar": "missed, with an error in a change of 13% (15% among films), against a bar of 10% and 69% for predicting no change", "least_change_taken_as_resolved": "17%"}}}, "known_limit": "In the comparison with measurements, five of nine films with much La or Zr had a calculated κ of 1.6 to 1.8 times the measured one, though two of LaLuO₃ had a third too little. So a rise in κ that comes from adding either may not be real.", "atoms_in_the_cell": {"La": 12, "O": 64, "Ti": 23}, "density_g_per_cm3": 4.718, "youngs_modulus_gpa": 81.686, "mean_coordination": 6.057, "mean_bond_length_angstrom": 2.165, "formation_energy_ev_per_atom": -3.506, "static_dielectric_constant": 25.341, "refractive_index": 2.185, "tauc_gap_ev": 4.418, "bulk_modulus_gpa": 86.59, "shear_modulus_gpa": 30.417, "electronic_dielectric_constant": 4.557, "hse06_gap_between_levels_at_gamma_ev": 4.383, "failures": [], "structure_from_the_learned_potential": {"cubic_cell_side_angstrom": 11.002, "positions_angstrom": {"La": [[8.54, 5.684, 6.19], [6.832, 10.336, 0.789], [1.204, 2.376, 2.78], [8.228, 3.224, 2.452], [3.887, 5.374, 4.442], [10.441, 9.451, 7.625], [4.611, 6.001, 8.414], [9.183, 4.654, 9.738], [2.101, 10.908, 10.776], [4.111, 8.022, 0.998], [5.211, 10.494, 8.411], [3.277, 1.563, 5.645]], "O": [[1.754, 0.561, 4.082], [6.327, 1.002, 10.021], [0.407, 8.741, 3.407], [8.764, 0.868, 0.497], [2.355, 9.362, 1.443], [2.028, 6.8, 4.597], [1.285, 8.795, 6.215], [6.391, 1.842, 1.579], [3.14, 9.351, 3.908], [9.945, 4.192, 0.968], [7.039, 6.111, 9.177], [1.407, 5.014, 7.137], [9.887, 3.793, 5.634], [7.224, 4.433, 0.438], [0.689, 6.974, 0.903], [10.154, 0.489, 9.161], [9.614, 7.034, 2.495], [5.599, 3.579, 9.1], [5.186, 1.448, 7.108], [3.856, 10.102, 6.341], [1.956, 2.604, 7.527], [7.953, 5.123, 3.847], [6.649, 6.806, 1.934], [1.894, 3.998, 1.017], [4.821, 7.881, 4.841], [3.991, 3.179, 3.489], [6.353, 8.145, 10.684], [4.589, 4.003, 6.458], [7.769, 7.637, 4.796], [3.168, 7.091, 6.825], [6.184, 6.17, 6.346], [4.259, 10.12, 10.44], [10.636, 6.662, 5.437], [9.941, 1.842, 2.824], [7.815, 9.921, 9.344], [8.191, 10.727, 3.019], [8.087, 1.081, 7.605], [6.007, 8.322, 7.816], [4.932, 5.938, 10.831], [8.795, 7.005, 10.74], [0.079, 8.744, 10.265], [4.66, 3.266, 0.685], [8.027, 1.702, 4.923], [8.098, 2.668, 9.83], [3.653, 5.801, 2.059], [5.503, 9.393, 2.453], [2.83, 7.5, 9.915], [7.636, 3.606, 6.984], [0.529, 5.204, 3.012], [10.649, 3.493, 8.297], [3.135, 1.241, 1.59], [1.56, 10.933, 8.304], [0.538, 5.308, 10.043], [10.737, 1.595, 6.585], [9.336, 10.152, 5.69], [0.517, 0.121, 1.694], [0.478, 7.271, 8.151], [6.431, 9.907, 5.335], [3.066, 4.611, 9.638], [4.838, 0.698, 3.822], [1.699, 3.324, 4.945], [1.296, 2.249, 9.94], [8.723, 7.704, 7.742], [9.149, 9.439, 1.165]], "Ti": [[3.607, 4.684, 0.577], [0.337, 6.91, 3.77], [6.718, 6.25, 0.109], [6.334, 2.755, 10.638], [6.266, 7.911, 5.913], [0.576, 3.462, 6.337], [0.46, 5.129, 1.176], [1.495, 3.859, 9.085], [0.578, 1.403, 8.329], [4.962, 9.903, 4.046], [2.99, 8.674, 5.704], [7.492, 8.041, 9.016], [1.582, 10.028, 2.982], [4.585, 1.949, 2.315], [7.948, 6.783, 3.172], [8.895, 2.272, 6.378], [9.979, 7.981, 0.703], [5.838, 3.086, 7.352], [9.664, 0.243, 1.882], [1.111, 7.211, 9.937], [8.372, 0.853, 9.388], [8.01, 10.798, 4.813], [1.261, 6.748, 6.582]]}}, "structure_relaxed_by_dft": {"cubic_cell_side_angstrom": 11.01, "positions_angstrom": {"La": [[8.537, 5.705, 6.186], [6.84, 10.357, 0.789], [1.212, 2.388, 2.784], [8.233, 3.206, 2.447], [3.888, 5.382, 4.431], [10.443, 9.445, 7.65], [4.617, 5.986, 8.409], [9.175, 4.669, 9.732], [2.095, 10.891, 10.789], [4.121, 8.021, 0.964], [5.196, 10.518, 8.425], [3.335, 1.61, 5.625]], "O": [[1.783, 0.567, 4.086], [6.345, 1.001, 10.023], [0.415, 8.741, 3.4], [8.787, 0.876, 0.498], [2.372, 9.369, 1.47], [2.026, 6.797, 4.609], [1.279, 8.79, 6.236], [6.392, 1.844, 1.564], [3.143, 9.351, 3.93], [9.932, 4.188, 0.962], [7.049, 6.121, 9.189], [1.388, 5.011, 7.166], [9.901, 3.808, 5.659], [7.207, 4.428, 0.435], [0.691, 6.97, 0.904], [10.161, 0.473, 9.145], [9.627, 7.047, 2.507], [5.59, 3.584, 9.102], [5.219, 1.455, 7.109], [3.851, 10.129, 6.359], [1.962, 2.586, 7.52], [7.959, 5.119, 3.84], [6.649, 6.802, 1.934], [1.891, 4.0, 1.006], [4.818, 7.899, 4.856], [3.986, 3.18, 3.485], [6.373, 8.149, 10.693], [4.607, 3.993, 6.448], [7.766, 7.639, 4.792], [3.164, 7.086, 6.834], [6.172, 6.177, 6.341], [4.266, 10.136, 10.457], [10.652, 6.661, 5.438], [9.956, 1.837, 2.835], [7.827, 9.924, 9.34], [8.193, 10.76, 3.024], [8.093, 1.098, 7.616], [6.004, 8.345, 7.82], [4.937, 5.938, 10.834], [8.818, 6.985, 10.78], [0.08, 8.755, 10.288], [4.66, 3.269, 0.678], [8.023, 1.725, 4.936], [8.097, 2.67, 9.844], [3.651, 5.804, 2.059], [5.505, 9.385, 2.44], [2.819, 7.496, 9.914], [7.662, 3.634, 7.025], [0.524, 5.199, 3.005], [10.669, 3.482, 8.332], [3.127, 1.254, 1.588], [1.568, 10.911, 8.338], [0.53, 5.31, 10.053], [10.736, 1.612, 6.601], [9.326, 10.182, 5.706], [0.522, 0.118, 1.702], [0.469, 7.272, 8.157], [6.431, 9.916, 5.317], [3.053, 4.623, 9.651], [4.851, 0.698, 3.798], [1.709, 3.344, 4.948], [1.32, 2.223, 9.937], [8.717, 7.699, 7.747], [9.137, 9.448, 1.165]], "Ti": [[3.608, 4.692, 0.566], [0.343, 6.902, 3.763], [6.727, 6.246, 0.11], [6.334, 2.763, 10.644], [6.27, 7.924, 5.915], [0.588, 3.464, 6.341], [0.448, 5.12, 1.158], [1.488, 3.853, 9.081], [0.602, 1.385, 8.341], [4.959, 9.902, 4.029], [2.994, 8.691, 5.733], [7.475, 8.069, 9.013], [1.588, 10.037, 2.993], [4.586, 1.951, 2.302], [7.953, 6.783, 3.17], [8.908, 2.286, 6.391], [9.985, 7.986, 0.723], [5.864, 3.096, 7.36], [9.679, 0.24, 1.886], [1.094, 7.212, 9.942], [8.383, 0.856, 9.395], [8.003, 10.831, 4.823], [1.257, 6.752, 6.579]]}}, "run_times": ["melt and quench on the learned potential PET-MAD-S 1.6 (with VASP's single points, to correct its pressure), 6 runs (99 to 102 atoms): 6,463 to 9,199 s each on 4 vCPUs (AMD EPYC).", "r²SCAN+rVV10 relaxation in VASP, 6 runs (99 to 102 atoms): 442 to 1,489 s each on 16 vCPUs (AMD EPYC, Intel Xeon).", "r²SCAN response to a field in VASP, 4 runs (99 to 102 atoms): 1,563 to 3,295 s each on 16 vCPUs (AMD EPYC, Intel Xeon).", "r²SCAN response to a field in VASP (again, by damped steps, as the Born charges had missed their sum rule) (99 atoms): 4,267 s on 16 vCPUs (AMD EPYC).", "r²SCAN+rVV10 force constants in VASP, 4 runs (99 to 102 atoms): 864 to 1,330 s each on 16 vCPUs (AMD EPYC, Intel Xeon).", "r²SCAN+rVV10 elastic constants in VASP, 6 runs (99 to 102 atoms): 1,382 to 2,035 s each on 16 vCPUs (AMD EPYC, Intel Xeon).", "HSE06 levels in VASP, 4 runs (99 to 102 atoms): 308 to 578 s each on 16 vCPUs (AMD EPYC, Intel Xeon).", "r²SCAN optical spectrum in VASP, 4 runs (99 to 102 atoms): 1,094 to 2,022 s each on 16 vCPUs (AMD EPYC)."]}